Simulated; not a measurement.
{"formula": "Rb2AgU3S8", "space_group": "Cm", "property": "refractive index and optical absorption", "method": {"name": "r²SCAN+rVV10 by independent particles, moved to HSE06's gap, without excitons, local fields, phonons or spin–orbit coupling", "program": "dft"}, "notes": ["Coordinates of k are in the reciprocal axes of the conventional cell.", "The remaining notes are on the crystal's structure and ground state.", "A partly filled 5f shell has several states in r²SCAN, and a calculation can end in one that is up to 0.1 eV per atom above the lowest, with another gap and another ranking of the magnetic orders. An order of the 5f electrons can distort a crystal far more here than it really does: in our tests it strained a cubic one by 3.5%.", "The ground state's moments on uranium are the spins alone, without the orbital moments that spin–orbit coupling brings. The real moments on uranium, and their order, may be quite different, or they may vanish.", "r²SCAN puts the filled 5f levels of uranium too high and the empty ones too low, so the real gap may be much wider than r²SCAN's.", "With spin–orbit coupling a gap in r²SCAN+rVV10 is usually too narrow, so it needn't be nearer the real one than the gap without.", "r²SCAN+rVV10 can choose the wrong magnetic order, or give one to a crystal that really has none."], "caution": "Some of these results are doubtful; see the notes after them.", "structure": {"cell": {"a": 13.798, "b": 7.918, "c": 8.101, "beta": 106.01}, "sites": [["Rb", "2a", 0, 0, 0], ["Rb", "2a", 0.3393, 0, 0.009], ["Ag", "2a", 0.4478, 0, 0.5295], ["U", "2a", 0.9171, 0, 0.4904], ["U", "4b", 0.1691, 0.2523, 0.4979], ["S", "2a", 0.113, 0, 0.6843], ["S", "2a", 0.211, 0, 0.3131], ["S", "2a", 0.6368, 0, 0.6961], ["S", "2a", 0.7231, 0, 0.3079], ["S", "4b", 0.3642, 0.2596, 0.6774], ["S", "4b", 0.4753, 0.2594, 0.3119]], "relaxed_in": "r²SCAN+rVV10", "starting_structure": "a calculated one from the Alexandria database"}, "values": {"refractive_index_at_589_nm": null, "onset_of_direct_absorption_at_1_per_μm_eV": null}, "ground_state": {"method": "r²SCAN+rVV10", "program": "dft", "energy_above_hull_meV_per_atom": 61, "magnetic_order": "ferromagnetic", "kind_of_order_is_decided_in_this_method": false}, "notes_on_the_results": {"notes": ["The unshifted direct gap is under 0.15 eV. The dipoles grow as one over that gap, and a shift doesn't shrink them, so the absorption near the edge can be far too high. So none of the figures in these notes is given as a value.", "Optical spectrum by independent particles, in the DFT code with r²SCAN+rVV10, without excitons, local fields, phonons or spin–orbit coupling. Every transition is moved up by 0.97 eV, which makes the least direct gap 1.11 eV, as in HSE06. That is also its band gap.", "The transition across r²SCAN+rVV10's least direct gap, at the zone-boundary point k = (1, 0, 0), is weak: its Kane energy 2|p|²/m is 0.19 eV, as a mean over polarisations. No transition at that point up to 3.0 eV higher has a mean Kane energy of 1 eV. But absorption is strong just above that gap, from transitions at other k-points, so this one doesn't describe the edge, which is given no Kane energy.", "Averaged over polarisations, absorption reaches 1 per μm (10⁴ cm⁻¹) at 1.11 eV, which is at the band gap of 1.11 eV, and 10 per μm at 1.12 eV. At 589 nm (2.10 eV) it is 6.4 per μm.", "Some polarisation reaches 1 per μm at 1.11 eV, and at 2.23 eV all of them do, a spread of 1.12 eV. The first polarisation lies along a and the last nearly perpendicular to the ab plane, 84° apart.", "Up to 8 eV, the mean ε₂, smoothed by 0.1 eV, has peaks of 12 at 1.3 eV and 4.8 at 5.1 eV.", "With the ions held, the mean permittivity is 7.58 in the static limit, for a long-wave index of 2.75 and a birefringence of 1.220. At 589 nm the mean refractive index is 1.94 (1.69 at 3° from a, 2.01 along b and 2.16 nearly perpendicular to the ab plane), with a birefringence of 0.475. That photon's energy lies above the direct gap, so the index there is the real part of a complex one, and can change fast with the wavelength. The mean index rises by 0.2794 from 656 to 486 nm, for an Abbe number of 3.4, which doesn't count, since the crystal absorbs at or near those wavelengths.", "Sunlight (AM1.5G) offers 44.0 mA/cm² above the band gap of 1.11 eV, of which a film 500 nm thick on a mirror, with no reflection at its front, absorbs 44.0. With only the radiative loss of a perfect absorber with that gap, the film's efficiency would be 33.1%.", "The shift exceeds the gap that it corrects, so the strength of the absorption near the edge is uncertain. In a magnet one shift for all transitions is crude, and those within an ion's own shell, which colour many such crystals, are missing. With uranium, spin–orbit coupling could lower the edge by anything from almost nothing to about 1.2 eV, and no value from this spectrum is corrected for that. If p, d or f levels of uranium form a band edge, spin–orbit coupling mixes them, which can brighten a weak or forbidden transition, though not one that parity forbids, and can shrink the spread between polarisations. r²SCAN+rVV10 misplaces the f levels of uranium, so the transitions from or to them are unreliable.", "The remaining notes are on the crystal's structure and ground state.", "The crystal's relaxation moved far from the starting structure.", "The crystal's relaxation began in space group R3m with 14 atoms in the primitive cell, and didn't keep that symmetry.", "The magnetic order is undecided, since an order that lay near or below parallel spins in rougher runs has no final run on this structure."], "on_the_method": {"known_error": "Our tests don't cover a spectrum that fails its checks."}}, "run_times": {"this_property": ["HSE06 single point with band energies (14 atoms, 3×3×3 k-mesh, bands at 7 k-points, spin-polarised): 21 min on 16 vCPUs (Intel Xeon).", "HSE06 single point with band energies (14 atoms, 3×3×3 k-mesh, bands at 7 k-points, spin-polarised): 11 min on 32 vCPUs (Intel Xeon).", "PBEsol+U single point, 2 runs (14 atoms, 9 k-points, spin-polarised): 48 s to 3.1 min each on 4 vCPUs (Intel Xeon).", "PBEsol+U search for the lowest filling of the orbitals (14 atoms, 9 k-points, spin-polarised, light settings): 5.7 min on 4 vCPUs (Intel Xeon).", "r²SCAN+rVV10 single point with independent-particle optics, 2 runs (14 atoms, 240 k-points, spin-polarised): 3.4 min (1 k-point for the optics, 55 empty bands) and 44 min (111 empty bands, k·p interpolation between the k-points) on 16 vCPUs.", "Together these used 25 vCPU-hours."]}}